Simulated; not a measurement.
{"formula": "BaEuH2Br2", "space_group": "P4mm", "property": "electric field gradients and quadrupole couplings", "method": {"name": "r²SCAN", "program": "dft", "known_error": "In our tests on 74 crystals, none a known magnet or with a U, 83 quadrupole couplings lay typically 10% from the measured ones, but small ones can be far off, and in four salts with nearly degenerate d orbitals Fe's Mössbauer splittings were mostly 1.6 to 3 times too large."}, "notes": ["The gradients are for atoms at rest. Vzz is the tensor's principal value of largest size. A coupling is the size of eQVzz/h, for the isotope's tabulated quadrupole moment Q (Stone, IAEA, INDC(NDS)-0833, 2021). A site's number counts its element's sites in the structure's order.", "Spin–orbit coupling is left out, which can move the gradients at and beside Eu. In our tests it moved some heavy elements' by next to nothing, and Bi's in Bi₂Se₃ by over half.", "We haven't compared a gradient at Eu with measurement, so the known error doesn't cover it.", "The gradients are those of the magnetic state, whose order, uneven filling of the orbitals or slight distortion can give a site a gradient or an asymmetry that the structure's symmetry forbids. Where it makes a site's atoms differ, the largest is given. An NQR line leaves out the hyperfine field of that order, which would split it.", "Our tests had no ²H.", "The remaining notes are on the crystal's structure and ground state.", "r²SCAN can make the volume of a compound of divalent Eu 5% too small.", "r²SCAN puts europium's filled 4f states too high, so the real gap may be much wider than r²SCAN's.", "r²SCAN can choose the wrong magnetic order, or give one to a crystal that really has none."], "caution": "The crystal's structure or ground state is in some doubt; see the notes after the results.", "values": {"sites": {"Ba": {"Vzz_1e21_V_per_m2": 1.28, "asymmetry": 0.0, "isotope": "137Ba", "quadrupole_coupling_size_MHz": 7.31, "highest_NQR_line_MHz": 3.65}, "Eu": {"Vzz_1e21_V_per_m2": 4.65, "asymmetry": 0.0, "isotope": "151Eu", "quadrupole_coupling_size_MHz": 102, "highest_NQR_line_MHz": 30.5}, "H": {"Vzz_1e21_V_per_m2": 0.023, "asymmetry": 0.59, "isotope": "2H", "quadrupole_coupling_size_MHz": 0.0016, "highest_NQR_line_MHz": 0.0014}, "Br1": {"Vzz_1e21_V_per_m2": -3.65, "asymmetry": 0.0, "Vzz_axis": "along c (towards a neighbouring Ba)", "isotope": "79Br", "quadrupole_coupling_size_MHz": 27.2, "highest_NQR_line_MHz": 13.6}, "Br2": {"Vzz_1e21_V_per_m2": 1.85, "asymmetry": 0.0, "Vzz_axis": "along c (towards a neighbouring Eu)", "isotope": "79Br", "quadrupole_coupling_size_MHz": 13.8, "highest_NQR_line_MHz": 6.9}}}, "structure": {"cell": {"a": 4.352, "c": 7.342}, "sites": [["Ba", "1a", 0, 0, 0], ["Eu", "1b", 0.5, 0.5, 0.3827], ["H", "2c", 0.5, 0, 0.2039], ["Br", "1a", 0, 0, 0.5275], ["Br", "1b", 0.5, 0.5, 0.8314]], "relaxed_in": "r²SCAN", "starting_structure": "a calculated one from the Open Quantum Materials Database"}, "ground_state": {"method": "r²SCAN", "program": "dft", "energy_above_hull_meV_per_atom": 23, "magnetic_order": "antiferromagnetic", "kind_of_order_is_decided_in_this_method": false}, "notes_on_the_results": {"notes": ["By Löwdin's projections, Br1's p orbital along the axis of Vzz holds 1.80 electrons, and the two across it 1.79 each on average; Br2's p orbital along the axis of Vzz holds 1.79 electrons, and the two across it 1.80 each on average. These counts move charge from anions to cations, so they compare only between sites with like neighbours, and to about 0.03 electron. In our tests an imbalance of under 0.2 electron followed the gradient poorly.", "The remaining notes are on the crystal's structure and ground state.", "The magnetic order is undecided, since the lowest states are too close to rank with confidence.", "The gap depends on the order: in r²SCAN and on the same k-points, another state, with a net moment of 7.0 μB per formula unit, has a gap that is 0.08 eV narrower."]}, "run_times": {"this_property": ["r²SCAN single point with electric field gradients (12 atoms, 144 k-points, spin-polarised): 78 s on 4 vCPUs (Intel Xeon).", "r²SCAN single point (12 atoms, 144 k-points, spin-polarised): 1.7 min on 4 vCPUs (Intel Xeon).", "Together these used 12 vCPU-minutes."]}}